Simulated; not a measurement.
{"formula": "VMoO5", "space_group": "P-1", "property": "electric field gradients and quadrupole couplings", "method": {"name": "r²SCAN+U (U = 1 eV on V and 2.7 eV on Mo)", "program": "dft", "known_error": "In our tests on 74 crystals, none a known magnet or with a U, 83 quadrupole couplings lay typically 10% from the measured ones, but small ones can be far off, and in four salts with nearly degenerate d orbitals Fe's Mössbauer splittings were mostly 1.6 to 3 times too large."}, "notes": ["The gradients are for atoms at rest. Vzz is the tensor's principal value of largest size. A coupling is the size of eQVzz/h, for the isotope's tabulated quadrupole moment Q (Stone, IAEA, INDC(NDS)-0833, 2021). A site's number counts its element's sites in the structure's order.", "The gradients are those of the magnetic state, whose order, uneven filling of the orbitals or slight distortion can give a site a gradient or an asymmetry that the structure's symmetry forbids. Where it makes a site's atoms differ, the largest is given. An NQR line leaves out the hyperfine field of that order, which would split it.", "The remaining notes are on the crystal's structure and ground state.", "r²SCAN+U can choose the wrong magnetic order, or give one to a crystal that really has none.", "A U can give moments to a compound with one d electron that really has none, as it does the metal SrVO₃, and VO₂, whose ions really pair.", "With a U, an order of the d orbitals can distort a crystal far more than it really does."], "caution": "Some of these results are doubtful; see the notes after them.", "values": {"sites": {"V1": {"Vzz_1e21_V_per_m2": 1.74, "asymmetry": 0.31, "Vzz_axis": "at 14° to its shortest bond (to O)", "isotope": "51V", "quadrupole_coupling_size_MHz": 2.19, "highest_NQR_line_MHz": 0.465}, "V2": {"Vzz_1e21_V_per_m2": -6.99, "asymmetry": 0.18, "Vzz_axis": "towards a neighbouring O", "isotope": "51V", "quadrupole_coupling_size_MHz": 8.79, "highest_NQR_line_MHz": 1.88}, "V3": {"Vzz_1e21_V_per_m2": 2.27, "asymmetry": 0.07, "Vzz_axis": "towards a neighbouring O", "isotope": "51V", "quadrupole_coupling_size_MHz": 2.86, "highest_NQR_line_MHz": 0.612}, "V4": {"Vzz_1e21_V_per_m2": -7.0, "asymmetry": 0.17, "Vzz_axis": "towards a neighbouring O", "isotope": "51V", "quadrupole_coupling_size_MHz": 8.81, "highest_NQR_line_MHz": 1.88}, "V5": {"Vzz_1e21_V_per_m2": -3.8, "asymmetry": 0.26, "Vzz_axis": "at 61° to its shortest bond (to O)", "isotope": "51V", "quadrupole_coupling_size_MHz": 4.78, "highest_NQR_line_MHz": 1.02}, "V6": {"Vzz_1e21_V_per_m2": 1.54, "asymmetry": 0.12, "Vzz_axis": "at 16° to its shortest bond (to O)", "isotope": "51V", "quadrupole_coupling_size_MHz": 1.94, "highest_NQR_line_MHz": 0.414}, "V7": {"Vzz_1e21_V_per_m2": -3.48, "asymmetry": 0.12, "Vzz_axis": "at 63° to its shortest bond (to O)", "isotope": "51V", "quadrupole_coupling_size_MHz": 4.38, "highest_NQR_line_MHz": 0.937}, "V8": {"Vzz_1e21_V_per_m2": 1.24, "asymmetry": 0.42, "Vzz_axis": "at 21° to its shortest bond (to O)", "isotope": "51V", "quadrupole_coupling_size_MHz": 1.56, "highest_NQR_line_MHz": 0.328}, "Mo1": {"Vzz_1e21_V_per_m2": 1.07, "asymmetry": 0.62, "isotope": "95Mo", "quadrupole_coupling_size_MHz": 0.571, "highest_NQR_line_MHz": 0.161}, "Mo2": {"Vzz_1e21_V_per_m2": -0.97, "asymmetry": 0.55, "isotope": "95Mo", "quadrupole_coupling_size_MHz": 0.518, "highest_NQR_line_MHz": 0.148}, "Mo3": {"Vzz_1e21_V_per_m2": -1.11, "asymmetry": 0.9, "isotope": "95Mo", "quadrupole_coupling_size_MHz": 0.593, "highest_NQR_line_MHz": 0.159}, "Mo4": {"Vzz_1e21_V_per_m2": -1.47, "asymmetry": 0.81, "isotope": "95Mo", "quadrupole_coupling_size_MHz": 0.781, "highest_NQR_line_MHz": 0.213}, "Mo5": {"Vzz_1e21_V_per_m2": 1.13, "asymmetry": 0.69, "isotope": "95Mo", "quadrupole_coupling_size_MHz": 0.599, "highest_NQR_line_MHz": 0.167}, "Mo6": {"Vzz_1e21_V_per_m2": -1.3, "asymmetry": 0.61, "isotope": "95Mo", "quadrupole_coupling_size_MHz": 0.693, "highest_NQR_line_MHz": 0.196}, "Mo7": {"Vzz_1e21_V_per_m2": 0.86, "asymmetry": 0.57, "isotope": "95Mo", "quadrupole_coupling_size_MHz": 0.455, "highest_NQR_line_MHz": 0.129}, "Mo8": {"Vzz_1e21_V_per_m2": -1.25, "asymmetry": 0.71, "isotope": "95Mo", "quadrupole_coupling_size_MHz": 0.666, "highest_NQR_line_MHz": 0.185}, "O1": {"Vzz_1e21_V_per_m2": 1.67, "asymmetry": 0.99, "isotope": "17O", "quadrupole_coupling_size_MHz": 1.03, "highest_NQR_line_MHz": 0.274}, "O2": {"Vzz_1e21_V_per_m2": -5.4, "asymmetry": 0.28, "isotope": "17O", "quadrupole_coupling_size_MHz": 3.34, "highest_NQR_line_MHz": 0.988}, "O3": {"Vzz_1e21_V_per_m2": -5.36, "asymmetry": 0.25, "isotope": "17O", "quadrupole_coupling_size_MHz": 3.32, "highest_NQR_line_MHz": 0.984}, "O4": {"Vzz_1e21_V_per_m2": 1.73, "asymmetry": 0.9, "isotope": "17O", "quadrupole_coupling_size_MHz": 1.07, "highest_NQR_line_MHz": 0.288}, "O5": {"Vzz_1e21_V_per_m2": 4.02, "asymmetry": 0.16, "isotope": "17O", "quadrupole_coupling_size_MHz": 2.49, "highest_NQR_line_MHz": 0.743}, "O6": {"Vzz_1e21_V_per_m2": 4.44, "asymmetry": 0.22, "isotope": "17O", "quadrupole_coupling_size_MHz": 2.75, "highest_NQR_line_MHz": 0.816}, "O7": {"Vzz_1e21_V_per_m2": 4.33, "asymmetry": 0.09, "isotope": "17O", "quadrupole_coupling_size_MHz": 2.68, "highest_NQR_line_MHz": 0.802}, "O8": {"Vzz_1e21_V_per_m2": 3.34, "asymmetry": 0.26, "isotope": "17O", "quadrupole_coupling_size_MHz": 2.07, "highest_NQR_line_MHz": 0.612}, "O9": {"Vzz_1e21_V_per_m2": 4.16, "asymmetry": 0.31, "isotope": "17O", "quadrupole_coupling_size_MHz": 2.57, "highest_NQR_line_MHz": 0.758}, "O10": {"Vzz_1e21_V_per_m2": 4.06, "asymmetry": 0.16, "isotope": "17O", "quadrupole_coupling_size_MHz": 2.51, "highest_NQR_line_MHz": 0.749}, "O11": {"Vzz_1e21_V_per_m2": 4.44, "asymmetry": 0.15, "isotope": "17O", "quadrupole_coupling_size_MHz": 2.75, "highest_NQR_line_MHz": 0.821}, "O12": {"Vzz_1e21_V_per_m2": 0.66, "asymmetry": 0.69, "isotope": "17O", "quadrupole_coupling_size_MHz": 0.406, "highest_NQR_line_MHz": 0.113}, "O13": {"Vzz_1e21_V_per_m2": 3.24, "asymmetry": 0.02, "isotope": "17O", "quadrupole_coupling_size_MHz": 2.0, "highest_NQR_line_MHz": 0.601}, "O14": {"Vzz_1e21_V_per_m2": 0.67, "asymmetry": 0.43, "isotope": "17O", "quadrupole_coupling_size_MHz": 0.412, "highest_NQR_line_MHz": 0.12}, "O15": {"Vzz_1e21_V_per_m2": 4.86, "asymmetry": 0.06, "isotope": "17O", "quadrupole_coupling_size_MHz": 3.01, "highest_NQR_line_MHz": 0.902}, "O16": {"Vzz_1e21_V_per_m2": 3.92, "asymmetry": 0.29, "isotope": "17O", "quadrupole_coupling_size_MHz": 2.42, "highest_NQR_line_MHz": 0.715}, "O17": {"Vzz_1e21_V_per_m2": 4.13, "asymmetry": 0.19, "isotope": "17O", "quadrupole_coupling_size_MHz": 2.56, "highest_NQR_line_MHz": 0.761}, "O18": {"Vzz_1e21_V_per_m2": 4.01, "asymmetry": 0.41, "isotope": "17O", "quadrupole_coupling_size_MHz": 2.48, "highest_NQR_line_MHz": 0.722}, "O19": {"Vzz_1e21_V_per_m2": 3.94, "asymmetry": 0.21, "isotope": "17O", "quadrupole_coupling_size_MHz": 2.44, "highest_NQR_line_MHz": 0.726}, "O20": {"Vzz_1e21_V_per_m2": 4.74, "asymmetry": 0.11, "isotope": "17O", "quadrupole_coupling_size_MHz": 2.94, "highest_NQR_line_MHz": 0.879}, "O21": {"Vzz_1e21_V_per_m2": 4.18, "asymmetry": 0.34, "isotope": "17O", "quadrupole_coupling_size_MHz": 2.59, "highest_NQR_line_MHz": 0.76}, "O22": {"Vzz_1e21_V_per_m2": 4.03, "asymmetry": 0.34, "isotope": "17O", "quadrupole_coupling_size_MHz": 2.5, "highest_NQR_line_MHz": 0.733}, "O23": {"Vzz_1e21_V_per_m2": 3.56, "asymmetry": 0.06, "isotope": "17O", "quadrupole_coupling_size_MHz": 2.2, "highest_NQR_line_MHz": 0.661}, "O24": {"Vzz_1e21_V_per_m2": -0.87, "asymmetry": 0.87, "isotope": "17O", "quadrupole_coupling_size_MHz": 0.539, "highest_NQR_line_MHz": 0.146}, "O25": {"Vzz_1e21_V_per_m2": -0.84, "asymmetry": 0.95, "isotope": "17O", "quadrupole_coupling_size_MHz": 0.52, "highest_NQR_line_MHz": 0.139}, "O26": {"Vzz_1e21_V_per_m2": 4.72, "asymmetry": 0.14, "isotope": "17O", "quadrupole_coupling_size_MHz": 2.92, "highest_NQR_line_MHz": 0.874}, "O27": {"Vzz_1e21_V_per_m2": 4.8, "asymmetry": 0.04, "isotope": "17O", "quadrupole_coupling_size_MHz": 2.97, "highest_NQR_line_MHz": 0.891}, "O28": {"Vzz_1e21_V_per_m2": 3.48, "asymmetry": 0.24, "isotope": "17O", "quadrupole_coupling_size_MHz": 2.15, "highest_NQR_line_MHz": 0.638}, "O29": {"Vzz_1e21_V_per_m2": 4.53, "asymmetry": 0.17, "isotope": "17O", "quadrupole_coupling_size_MHz": 2.8, "highest_NQR_line_MHz": 0.836}, "O30": {"Vzz_1e21_V_per_m2": 3.56, "asymmetry": 0.16, "isotope": "17O", "quadrupole_coupling_size_MHz": 2.21, "highest_NQR_line_MHz": 0.658}, "O31": {"Vzz_1e21_V_per_m2": 3.39, "asymmetry": 0.23, "isotope": "17O", "quadrupole_coupling_size_MHz": 2.1, "highest_NQR_line_MHz": 0.623}, "O32": {"Vzz_1e21_V_per_m2": 4.71, "asymmetry": 0.03, "isotope": "17O", "quadrupole_coupling_size_MHz": 2.92, "highest_NQR_line_MHz": 0.875}, "O33": {"Vzz_1e21_V_per_m2": -2.78, "asymmetry": 0.24, "isotope": "17O", "quadrupole_coupling_size_MHz": 1.72, "highest_NQR_line_MHz": 0.511}, "O34": {"Vzz_1e21_V_per_m2": -2.66, "asymmetry": 0.33, "isotope": "17O", "quadrupole_coupling_size_MHz": 1.65, "highest_NQR_line_MHz": 0.484}, "O35": {"Vzz_1e21_V_per_m2": 5.39, "asymmetry": 0.08, "isotope": "17O", "quadrupole_coupling_size_MHz": 3.34, "highest_NQR_line_MHz": 1.0}, "O36": {"Vzz_1e21_V_per_m2": 4.28, "asymmetry": 0.24, "isotope": "17O", "quadrupole_coupling_size_MHz": 2.65, "highest_NQR_line_MHz": 0.786}, "O37": {"Vzz_1e21_V_per_m2": 3.51, "asymmetry": 0.26, "isotope": "17O", "quadrupole_coupling_size_MHz": 2.17, "highest_NQR_line_MHz": 0.643}, "O38": {"Vzz_1e21_V_per_m2": 4.12, "asymmetry": 0.17, "isotope": "17O", "quadrupole_coupling_size_MHz": 2.55, "highest_NQR_line_MHz": 0.761}, "O39": {"Vzz_1e21_V_per_m2": 4.15, "asymmetry": 0.1, "isotope": "17O", "quadrupole_coupling_size_MHz": 2.57, "highest_NQR_line_MHz": 0.769}, "O40": {"Vzz_1e21_V_per_m2": 5.23, "asymmetry": 0.02, "isotope": "17O", "quadrupole_coupling_size_MHz": 3.24, "highest_NQR_line_MHz": 0.971}, "O41": {"Vzz_1e21_V_per_m2": 3.4, "asymmetry": 0.2, "isotope": "17O", "quadrupole_coupling_size_MHz": 2.1, "highest_NQR_line_MHz": 0.626}, "O42": {"Vzz_1e21_V_per_m2": 4.17, "asymmetry": 0.16, "isotope": "17O", "quadrupole_coupling_size_MHz": 2.58, "highest_NQR_line_MHz": 0.77}}}, "structure": {"cell": {"a": 12.924, "b": 12.955, "c": 13.082, "alpha": 69.27, "beta": 69.09, "gamma": 64.13}, "sites": [["V", "2i", 0.0988, 0.2428, 0.0506], ["V", "2i", 0.1161, 0.4762, 0.5563], ["V", "2i", 0.1266, 0.768, 0.4462], ["V", "2i", 0.1469, 0.9975, 0.9507], ["V", "2i", 0.3583, 0.489, 0.0491], ["V", "2i", 0.3685, 0.7257, 0.5491], ["V", "2i", 0.3804, 0.0166, 0.4527], ["V", "2i", 0.3926, 0.2511, 0.9472], ["Mo", "2i", 0.0422, 0.5079, 0.1519], ["Mo", "2i", 0.1203, 0.0826, 0.3442], ["Mo", "2i", 0.1316, 0.1653, 0.6583], ["Mo", "2i", 0.2137, 0.7397, 0.8438], ["Mo", "2i", 0.2917, 0.7545, 0.1567], ["Mo", "2i", 0.3675, 0.3365, 0.3449], ["Mo", "2i", 0.3798, 0.4158, 0.6565], ["Mo", "2i", 0.4601, 0.992, 0.8429], ["O", "1a", 0, 0, 0], ["O", "1e", 0.5, 0.5, 0], ["O", "1f", 0.5, 0, 0.5], ["O", "1g", 0, 0.5, 0.5], ["O", "2i", 0.0084, 0.1735, 0.6231], ["O", "2i", 0.0081, 0.5166, 0.7003], ["O", "2i", 0.0147, 0.8382, 0.5739], ["O", "2i", 0.0514, 0.3899, 0.1086], ["O", "2i", 0.0573, 0.3593, 0.9118], ["O", "2i", 0.0725, 0.7306, 0.8822], ["O", "2i", 0.1179, 0.1072, 0.8035], ["O", "2i", 0.1222, 0.6326, 0.5043], ["O", "2i", 0.1252, 0.9393, 0.3665], ["O", "2i", 0.1267, 0.1262, 0.0048], ["O", "2i", 0.1309, 0.1535, 0.1998], ["O", "2i", 0.1354, 0.308, 0.6235], ["O", "2i", 0.1834, 0.5178, 0.1119], ["O", "2i", 0.1946, 0.8861, 0.0897], ["O", "2i", 0.2012, 0.8622, 0.883], ["O", "2i", 0.2376, 0.7311, 0.3049], ["O", "2i", 0.2401, 0.0753, 0.3844], ["O", "2i", 0.2404, 0.4308, 0.4198], ["O", "2i", 0.2515, 0.4307, 0.626], ["O", "2i", 0.2546, 0.2526, 0.998], ["O", "2i", 0.2568, 0.7529, 0.4975], ["O", "2i", 0.2638, 0.0737, 0.5843], ["O", "2i", 0.269, 0.7581, 0.6968], ["O", "2i", 0.3025, 0.6356, 0.1142], ["O", "2i", 0.3101, 0.6103, 0.9133], ["O", "2i", 0.3183, 0.984, 0.8839], ["O", "2i", 0.3581, 0.1965, 0.3831], ["O", "2i", 0.3671, 0.3634, 0.803], ["O", "2i", 0.3776, 0.8807, 0.5], ["O", "2i", 0.3798, 0.3763, 0.0015], ["O", "2i", 0.3811, 0.3963, 0.1973], ["O", "2i", 0.3942, 0.5548, 0.6125], ["O", "2i", 0.4325, 0.7651, 0.1182], ["O", "2i", 0.447, 0.135, 0.0819], ["O", "2i", 0.4488, 0.1184, 0.874], ["O", "2i", 0.4814, 0.9978, 0.3035], ["O", "2i", 0.493, 0.3227, 0.3796], ["O", "2i", 0.4953, 0.6846, 0.4144]], "relaxed_in": "r²SCAN+U (U = 1 eV on V and 2.7 eV on Mo)", "starting_structure": "a calculated one from the Alexandria database"}, "ground_state": {"method": "r²SCAN+U", "program": "dft", "energy_above_hull_meV_per_atom": 33, "magnetic_order": "ferrimagnetic", "kind_of_order_is_decided_in_this_method": false}, "notes_on_the_results": {"notes": ["By Löwdin's projections, V2's d orbitals hold 3.15 electrons, and dxy + dx²−y² − (dxz + dyz)/2 − dz² is −0.48, with z along the axis of Vzz; V4's d orbitals hold 3.15 electrons, and dxy + dx²−y² − (dxz + dyz)/2 − dz² is −0.48, with z along the axis of Vzz; V5's d orbitals hold 3.16 electrons, and dxy + dx²−y² − (dxz + dyz)/2 − dz² is −0.09, with z along the axis of Vzz. These counts move charge from anions to cations, so they compare only between sites with like neighbours, and to about 0.03 electron. A positive imbalance makes Vzz more positive, but uneven p orbitals, which aren't counted, often outweigh it.", "Where the asymmetry is near 1, Vzz's sign and axis say little.", "The remaining notes are on the crystal's structure and ground state.", "The crystal's relaxation began in space group Pnma with 28 atoms in the primitive cell, and didn't keep that symmetry.", "The crystal lies 33 meV per atom above another structure of this formula, one from our own calculations in space group P4/n.", "Another structure of this formula, one from the Materials Project in space group P4/n, lies 14 meV per atom below the crystal.", "The magnetic order is undecided, since the lowest states are too close to rank with confidence. Its opposed V moments are equal, as in an antiferromagnet, and it counts as ferrimagnetic only because no symmetry relates their sites.", "The electrons with a U may settle in several states, and this is the lowest that a search found in this cell."]}, "run_times": {"this_property": ["r²SCAN+U single point with electric field gradients (112 atoms, 36 k-points, spin-polarised): 59 min on 32 vCPUs (AMD EPYC).", "r²SCAN+U single point (112 atoms, 36 k-points, spin-polarised): 42 min on 32 vCPUs (AMD EPYC).", "Together these used 54 vCPU-hours."]}}